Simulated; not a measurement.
{"formula": "Y3MnCo8", "space_group": "R3m", "property": "magnetocrystalline anisotropy and orbital moments", "method": {"name": "r²SCAN with spin–orbit coupling, in the projected form, by second variation, summed by tetrahedra, without the spins' canting", "program": "dft", "known_error": "On 20 ferromagnetic metals in our tests, given their measured structures and orders, it had the measured easy direction for 16 and the anisotropy constant within a factor of two for 10, but another order can reverse its sign. r²SCAN has no unique form for spins that can tilt. On 60 random magnets with small cells, in the DFT code but with smearing, older PAW data and coarser k-meshes, the spin–orbit part in its multicollinear form, which we trust less, differed from the projected form's by a median of 21%, and had the other sign for 6."}, "notes": ["The anisotropy field is 2K/M, the magnetic hardness is √(K/μ₀M²), and the bound on the energy product is for a coercivity as large as that field.", "The anisotropy is for 0 K, and includes the dipolar energy. We haven't tested the orbital moments against measurements.", "An element's sites are numbered as they come in the structure.", "The remaining notes are on the crystal's structure and ground state.", "r²SCAN puts the magnetic metals Cr, Fe and Co too low in energy beside many of their compounds, so one that has been made can seem unstable, most of all where that element is among its competing phases.", "r²SCAN can give a metal moments that are too large, or that the real one lacks, and can choose the wrong order."], "structure": {"cell": {"a": 4.996, "c": 24.555}, "sites": [["Y", "3a", 0, 0, 0], ["Y", "3a", 0, 0, 0.1291], ["Y", "3a", 0, 0, 0.5088], ["Mn", "3a", 0, 0, 0.6289], ["Co", "3a", 0, 0, 0.3127], ["Co", "3a", 0, 0, 0.8167], ["Co", "9b", 0.1639, 0.8361, 0.9019], ["Co", "9b", 0.1689, 0.8311, 0.3966]], "relaxed_in": "r²SCAN", "starting_structure": "a calculated one from the Alexandria database"}, "values": {"anisotropy_constant_MJ_per_m3": 0.3, "anisotropy_energy_meV_per_magnetic_atom": 0.037, "easy_axis": "c", "direction_is_clear_of_the_k_point_error": true, "anisotropy_field_T": 0.78, "magnetic_hardness_parameter": 0.64, "bound_on_the_energy_product_kJ_per_m3": 181, "spin_magnetisation_T": 0.95, "orbital_moments_μB": {"spins along c": {"Y1": -0.013, "Y2": -0.016, "Y3": -0.013, "Mn": 0.014, "Co1": 0.094, "Co2": 0.09, "Co3": 0.087, "Co4": 0.091}, "spins along a": {"Y1": -0.012, "Y2": -0.014, "Y3": -0.014, "Mn": 0.012, "Co1": 0.081, "Co2": 0.086, "Co3": 0.085, "Co4": 0.088}}}, "ground_state": {"method": "r²SCAN", "program": "dft", "energy_above_hull_meV_per_atom": 52, "magnetic_order": "ferromagnetic"}, "notes_on_the_results": {"notes": ["Spin–orbit coupling is added to the collinear state by second variation. In r²SCAN the spin moments within atomic spheres are Y1 −0.26, Y2 −0.33, Y3 −0.28, Mn 3.97, Co1 1.86, Co2 1.54, Co3 1.65, Co4 1.74 μB. The magnetic atoms are taken to be those of Mn, Co1, Co2, Co3 and Co4.", "The easy axis is c. Spins at right angles to it, along a, cost 0.0365 meV per magnetic atom more, so K = 0.298 MJ/m³, to within about 0.034 from the k-points and how they are summed.", "In meV per magnetic atom, the energy along a less that along c is made of +0.050 from spin–orbit coupling in second variation with smearing, −0.008 from removing the smearing and −0.005 from the dipolar fields between the atoms (without a sample's shape). Half the change in each element's spin–orbit energy is Y +0.003, Mn +0.004, Co +0.042. That splits what two elements cause together equally between them, and would add up to the first part if second order were exact.", "Orbital moments are means over a site's atoms, projected on orthogonalised (Löwdin) atomic orbitals, in second variation, and positive where parallel to the atom's spin.", "The dipolar part is summed over the spin density of the run without spin–orbit coupling. It leaves out each atom's field on itself, taking an atom to be all the points that lie nearest to it.", "In its projected form, r²SCAN sees the spin density only along the direction that is being tested, so a tilt of the spins away from that direction has no exchange field. Symmetry lets the spins cant when they lie along some of these directions. The projected form leaves out the energy of that canting, which can exceed the whole anisotropy, and reverse its sign.", "The finest k-mesh has 2,048 points. The directions' energies are summed on it by tetrahedra, which have no smearing but converge more slowly with the k-mesh. The density, the spin and orbital moments and the elements' shares have a Gaussian smearing of 0.1 eV. The PAW data and the cutoff, of 561 eV, are the defaults of the DFT code."]}, "run_times": {"this_property": ["r²SCAN single point (12 atoms, 256 k-points, spin-polarised): 84 s on 4 vCPUs (Intel Xeon).", "NumPy and SciPy, dipolar sum over the spin density: 9 s on 4 vCPUs (Intel Xeon).", "r²SCAN single point with force-theorem magnetic anisotropy, continued from the converged state (12 atoms, 256 k-points, 2,048-point k-mesh for the non-self-consistent bands, spin-polarised): 9.9 min on 4 vCPUs (Intel Xeon).", "Together these used 46 vCPU-minutes."]}}